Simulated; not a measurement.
{"material": "amorphous Si₃₆H₃₅C₂₉ at 2.078 g/cm³", "nominal_atomic_percent": {"C": 29.0, "H": 35.0, "Si": 36.0}, "how_its_cells_were_made": "Learned potentials (NEPs) cooled 6 melts of about 132 atoms (starting temperature 3200 to 3700 K) at 7.1 to 32 K/ps, at the stated density. Of several coolings of each, the amorphous one of lowest energy was annealed by the learned potential PET-MAD. The amorphous ones were 6 from the NEP fitted to PBEsol. VASP, in r²SCAN+rVV10 without spin, then relaxed each glass's atoms at 0 K. Springs hindered gas molecules from forming while it was hot. The density is an input. So fast a quench leaves far more dangling bonds than a real film has, and the composition may really crystallise or unmix.", "cell": "Number 2 of 6. One cell's values scatter about the glass's.", "atoms_in_the_cell": {"C": 38, "H": 46, "Si": 47}, "structure": {"method": "A learned potential's quench, last relaxed in r²SCAN+rVV10 by our DFT code.", "cubic_cell_side_angstrom": 11.336, "positions_angstrom": {"C": [[10.3, 10.64, 7.34], [1.63, 1.83, 3.71], [9.89, 2.77, 11.22], [3.56, 6.87, 10.48], [5.71, 10.92, 11.2], [11.02, 10.21, 0.83], [6.72, 2.32, 1.4], [5.02, 1.23, 7.31], [8.14, 0.95, 5.59], [10.45, 1.11, 3.16], [6.15, 8.18, 9.77], [4.42, 3.34, 3.37], [2.45, 10.4, 11.27], [4.46, 6.14, 2.08], [9.12, 0.66, 2.5], [4.05, 3.64, 0.35], [7.03, 7.64, 0.87], [3.86, 0.86, 1.75], [6.19, 11.03, 3.1], [6.92, 3.52, 7.09], [9.2, 1.87, 8.38], [7.17, 10.84, 8.42], [2.05, 0.49, 7.35], [1.24, 1.9, 0.67], [6.4, 2.24, 9.81], [7.14, 5.05, 2.75], [8.55, 0.38, 11.06], [0.97, 3.07, 8.88], [1.81, 10.14, 2.86], [4.21, 4.12, 8.68], [11.14, 2.08, 6.09], [0.58, 10.45, 5.2], [2.77, 3.14, 6.18], [4.02, 9.87, 8.76], [4.47, 9.01, 1.5], [3.38, 1.36, 9.92], [6.12, 5.2, 11.1], [0.19, 0.41, 9.76]], "H": [[9.63, 6.0, 3.63], [2.18, 8.12, 4.81], [8.4, 6.51, 9.91], [4.21, 7.31, 7.86], [9.32, 3.28, 4.39], [0.0, 8.17, 6.59], [3.32, 10.26, 5.18], [10.88, 8.95, 9.5], [1.7, 7.64, 8.62], [2.34, 9.04, 6.83], [0.49, 7.75, 1.94], [8.75, 8.12, 2.97], [7.67, 4.08, 6.52], [4.59, 9.07, 4.25], [0.79, 4.52, 0.07], [10.22, 4.29, 7.46], [5.53, 0.2, 3.82], [7.88, 8.27, 7.63], [8.35, 4.86, 5.2], [3.73, 1.02, 4.88], [5.24, 4.26, 5.62], [5.49, 10.02, 6.37], [8.28, 4.25, 9.32], [5.64, 2.02, 4.98], [5.34, 5.92, 6.69], [2.19, 7.47, 1.41], [7.17, 2.75, 4.05], [0.02, 3.75, 2.37], [6.5, 5.62, 8.62], [6.56, 8.26, 3.32], [8.47, 9.96, 4.15], [2.24, 4.54, 2.18], [9.75, 7.65, 0.85], [3.32, 5.48, 4.84], [2.12, 9.37, 11.03], [0.87, 7.58, 10.87], [0.75, 4.27, 4.73], [9.48, 8.83, 5.25], [10.64, 9.22, 3.3], [8.71, 9.0, 9.76], [4.39, 6.51, 3.11], [1.19, 5.57, 9.63], [10.94, 9.52, 11.31], [7.74, 7.03, 4.65], [2.0, 5.39, 7.46], [9.3, 3.6, 10.82]], "Si": [[0.68, 0.15, 3.68], [10.64, 9.36, 6.01], [0.42, 2.32, 2.34], [4.34, 5.06, 10.41], [9.22, 10.6, 1.11], [7.74, 3.02, 8.7], [2.12, 9.6, 4.63], [6.0, 3.33, 0.0], [0.33, 9.18, 2.22], [0.04, 10.16, 8.79], [0.89, 0.09, 0.07], [0.38, 3.19, 10.9], [6.25, 6.03, 1.56], [2.45, 4.04, 7.88], [1.2, 2.92, 5.17], [3.4, 1.42, 6.45], [3.61, 7.39, 1.04], [1.77, 6.9, 9.91], [5.42, 10.75, 7.67], [7.92, 11.29, 3.86], [3.16, 10.4, 1.62], [5.88, 9.03, 0.19], [1.68, 1.35, 8.99], [8.21, 5.76, 4.03], [7.07, 6.71, 10.54], [0.37, 0.35, 6.52], [8.69, 0.3, 7.37], [5.67, 4.84, 7.65], [10.7, 2.9, 7.72], [9.72, 1.93, 4.85], [6.44, 3.42, 2.96], [3.72, 4.44, 2.0], [8.59, 8.32, 1.52], [2.32, 10.04, 7.92], [6.97, 0.41, 10.1], [6.48, 1.95, 6.17], [4.74, 2.26, 8.93], [5.71, 0.64, 1.5], [9.83, 1.27, 10.03], [8.55, 1.78, 1.05], [3.93, 4.13, 5.01], [3.93, 10.94, 10.29], [3.11, 2.03, 0.35], [3.42, 1.8, 3.27], [5.49, 9.24, 3.08], [7.53, 9.05, 8.85], [4.45, 8.02, 9.14]]}}, "density": {"method": "It's an input.", "g_per_cm3": 2.08}, "pressure": {"method": "The static pressure at that density, in r²SCAN+rVV10 by our DFT code.", "known_error": "It was within 1.5 GPa of VASP's in 19 films. It depends on the quench, and isn't a prediction of a deposited film's stress.", "gpa": -1.8}, "thermal_conductivity": {"method": "Calculated by the harmonic theory of Allen and Feldman, in r²SCAN+rVV10 without spin, by our plane-wave PAW DFT code. That relaxed the cell's atoms again at its volume, to 0.003 eV/Å, and found its force constants by perturbation theory, at 500 eV and the k-point (¼, ¼, ¼). They were interpolated to 4×4×4 wavevectors, with the long-ranged forces of the Born charges. A mode's diffusivity sums its couplings to the others by the heat flux, and we gave that sum's delta function a Gaussian's standard deviation of 1.7 meV, which is four spacings of the lower half of the modes. The modes have Bose–Einstein statistics, and the structure is frozen at every temperature. Anharmonicity, the long free paths of sound waves, any electrons' heat and a film's interfaces are left out.", "known_error": "It failed its check, and can read far too low. For 17 films of silicon nitride, silicon and carbon at room temperature, it gave a median 0.7 of the measured value, and 0.4 to 1.0 for eight in ten. It told them apart no better than one constant does. Hydrogenated silicon came out at a third of the measured value, and a bulk diamond-like carbon at under a tenth. Three carbon films read 0.8 to 1.5 at room temperature, and 0.4 to 0.9 at 100 K.", "cautions": ["Some of these results are doubtful; see the notes after them."], "at_300_k_w_per_m_k": 0.786, "along_x_y_and_z_at_300_k_w_per_m_k": [0.93, 0.584, 0.845], "by_temperature_w_per_m_k": {"100 K": 0.327, "150 K": 0.495, "200 K": 0.62, "250 K": 0.715, "300 K": 0.786, "400 K": 0.883, "500 K": 0.941, "600 K": 0.978}, "notes_on_the_results": {"cautions": ["In this cell, halving or doubling the Gaussian changes the value at 100 K by 13%."]}}, "dielectric_response": {"method": "Perturbation theory in r²SCAN+rVV10 by our DFT code, on a shifted 2×2×2 mesh, with the ions' part from the harmonic modes at Γ. One soft mode can dominate that part in a cell.", "known_error": "These weren't checked against measurements, and defect levels in a quenched cell's gap can inflate them. In 16 cells the electronic constant was a median 7% above that of a method in VASP, and the static one 11%.", "electronic_dielectric_constant": 4.95, "static_dielectric_constant": 7.45, "mean_born_charges_e": {"C": -2.23, "H": -0.43, "Si": 2.22}}, "run_times": ["r²SCAN+rVV10 relaxation, perturbation theory with a field and Allen–Feldman sums in our DFT code (131 atoms): 821 s on 16 vCPUs (AMD EPYC)."]}